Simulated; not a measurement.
{"what": "the Si 2p XPS line, atom by atom", "series": ["the Si 2p line in this stack, by the atom's bonds and depth, with typical atoms of the commonest and the most unlike bondings", "the Si 2p line of a film, from that of the Si beside it, by the film", "the Si 2p line of Si in each bonding at an interface, from that of the Si there, by the stack"], "stack": "HfO₂/SiO₂ on Si(001) (model 2)", "model": "The clean cell has 289 atoms and is 10.9 × 10.9 Å in the plane. It repeats 16 Å of Si, 6 Å of amorphous SiO₂, 11 Å of amorphous HfO₂ and 6 Å of amorphous SiO₂, with no vacuum. The cell is a periodic stack of 16 Å of Si(001), at its own r²SCAN lattice in the plane, and 11 Å of amorphous HfO₂, of about 9.3 g/cm³, with 6 Å of amorphous SiO₂ between them on each side. The channel's two faces have 24 Si–O and 4 Si–H bonds, and 2 Si–Si between their own atoms. The film has just enough oxygen to close every shell. The learned potentials NEP89 and PET-MAD melted the film and cooled it over about 160 ps, with restraints that kept the faces' chosen bonds, the layers and a small dipole, and kept it from crystallising. It was chosen from several such quenches for a clean gap and a weak field in the channel, in r²SCAN. r²SCAN made and undid 48 defects in it, to let it settle, and relaxed its atoms and its period. A real interface has many local structures, and this is only one model. The disorder of so small a cell leaves a built-in field of about 0.6 V/nm in the film, in HSE06, which shifts its levels with depth.", "method": "XPS binding energies by ΔSCF in VASP 6.6.1, with plane waves to 420 eV and PAW potentials, in the screened hybrid HSE06, the meta-GGA r²SCAN and the GGA PBEsol, each self-consistent. A binding energy is the total energy with one core electron taken from one atom, less the ground state's, with the atoms held. The valence electrons relax about the hole. The hole is spherical and has no spin, and the other core electrons are frozen, so there are no multiplets, spin–orbit splittings, satellites or widths. The structures were relaxed beforehand in our DFT code's HSE06. The runs have the one k-point (¼, ¼, ¼). The electron leaves the cell, and the hole's periodic images are removed by this study's own solution of Komsa and Pasquarello's model, with the layers' calculated optical permittivities. That leaves a lone hole at its nearest interface, with the thick layer on each side going on for ever, and with any layer of under 8.5 Å between them as it is. No layer has free carriers. The PAW files are H, Hf_sv_GW, O and Si_GW. VASP's warning from BRMIX comes once, as a charged cell's run starts from neutral atoms' densities, and is harmless there. Where mixing didn't settle, a run went on by direct minimisation, and any error from FEXCP is that first try's.", "known_errors": "Against measurements, this study's HSE06 values (r²SCAN's at metals) were off on average by 0.32 eV (28.4%) in 55 shifts of atoms at interfaces or defects (with the right sign in 50 of the 51 of 0.3 eV or more), 0.33 eV (12.1%) in 16 shifts between layers (with the right sign in 16 of the 16 of 0.3 eV or more) and 0.42 eV (42% of a typical shift of 1 eV) in 38 lines counted from another element's or from a metal's Fermi level. Our marks are 25% with nine right signs in ten for each of the first two groups, and 0.5 eV for the third. By those, the first misses. Without GeO₂'s values, whose miss led us to change Ge's PAW file, the first group was 0.29 eV (26.6%) off, and the first misses. 49 more measured values have no calculated one. A measured peak's assignment to a bonding is itself often inferred, and some were measured on another shell, as Ga's and Ge's 3d. Of the shifts in the first two groups, Si's 36 were 0.20 eV (10.8%) off. As a test of the frozen core, HSE06's shifts between gas molecules were set against all-electron ΔSCF in PySCF: Si 2p was, on average over 5 shifts, 0.26 eV (12%) too large. In r²SCAN, a cell of twice the area moved six shifts in three clean stacks by up to 0.04 eV (4% of a shift of 1 eV), and a 4 × 4 mesh of k-points by up to 0.01. A shift between two layers includes this model's interface dipole. Its error can only be judged from the band offsets, which have the functional's own error too. In our DFT code's HSE06 its barrier for holes from Si into amorphous SiO₂, as a mean over its interfaces, is 0.63 eV (14%) under the median of 4 laboratories' measurements. In our DFT code's HSE06 its barrier for holes from amorphous HfO₂ into amorphous SiO₂, as a mean over its interfaces, is 0.32 eV (32%) under the median of 2 laboratories' measurements.", "conventions": "A shift is positive where the binding energy is higher, and counts from a layer's mean line in the clean stack: Si 2p from that of the Si. A mean line is that of the layer's regular inner atoms, with their mean initial state and the mean screening of up to three of them. A shift's initial-state part is that of the core's Kohn–Sham level in the ground state, and its final-state part is the rest, which comes from how the hole is screened. Each binding energy is calculated as a difference from the same line in a gas, and put on an absolute scale by the measured Si 2p at 107.3 eV in SiH₄ (as given in Ozaki, arXiv:1607.05544, 2016). A shift uses no measured value. The valence edge of Si is its bulk's, at the layer's middle in the clean stack, in each functional's own bands, and a crystal's includes spin–orbit coupling. Its distance from this cell's last filled level is our DFT code's, with r²SCAN's for PBEsol. A measurement from the Fermi level is higher by that level's height over the edge. An IAO charge is an atom's charge in our DFT code's intrinsic atomic orbitals, in HSE06, without the hole. Atoms keep their numbers in the clean stack. A depth counts from the plane that divides two layers, which an interface's own atoms can lie on either side of. Interface 1 is the upper (001) face of Si under SiO₂. Interface 2 is the first interface of SiO₂ with HfO₂. Interface 3 is the second interface of SiO₂ with HfO₂. Interface 4 is the lower (001) face of Si under SiO₂.", "mean_lines": [{"line": "Si 2p", "layer": "Si", "inner_atoms": 64, "of_which_a_hole_counts_in_the_mean": 1, "shift_eV": "the zero", "Si 2p binding energy from the valence edge of Si, eV": {"HSE06": 99.16, "r²SCAN": 99.3, "PBEsol": 99.61}, "standard_deviation_of_their_initial_state_shifts_in_PBEsol_eV": 0.07, "slope_of_the_layer's_initial_state_shifts_along_z_in_PBEsol_eV_per_nm": 0.09, "part of the line that is screening by the other layers, in the continuum model, eV": 0.03}, {"line": "Si 2p", "layer": "amorphous SiO₂ between interfaces 1 and 2", "inner_atoms": 9, "of_which_a_hole_counts_in_the_mean": 3, "shift_eV": {"HSE06": 4.05, "r²SCAN": 4.13, "PBEsol": 3.73}, "Si 2p binding energy from the valence edge of Si, eV": {"HSE06": 103.21, "r²SCAN": 103.43, "PBEsol": 103.33}, "standard_deviation_of_their_initial_state_shifts_in_PBEsol_eV": 0.23, "slope_of_the_layer's_initial_state_shifts_along_z_in_PBEsol_eV_per_nm": -0.11, "part of the line that is screening by the other layers, in the continuum model, eV": -0.47}, {"line": "Si 2p", "layer": "amorphous SiO₂ between interfaces 3 and 4", "inner_atoms": 10, "of_which_a_hole_counts_in_the_mean": 3, "shift_eV": {"HSE06": 3.47, "r²SCAN": 3.58, "PBEsol": 3.23}, "Si 2p binding energy from the valence edge of Si, eV": {"HSE06": 102.63, "r²SCAN": 102.89, "PBEsol": 102.83}, "standard_deviation_of_their_initial_state_shifts_in_PBEsol_eV": 0.31, "slope_of_the_layer's_initial_state_shifts_along_z_in_PBEsol_eV_per_nm": 0.22, "part of the line that is screening by the other layers, in the continuum model, eV": -0.57}], "atoms_with_a_hole": [{"atom": "Si95", "place": "0.7 Å into the Si from interface 1", "bonds_angstrom": {"H106": 1.49, "Si84": 2.322, "Si85": 2.336, "Si90": 2.373}, "iao_charge": 0.07, "Si 2p shift, eV": {"HSE06": 0.08, "r²SCAN": 0.09, "PBEsol": 0.04}, "parts_of_PBEsol's_shift_eV": {"initial_state": -0.17, "final_state": 0.21}}, {"atom": "Si201", "place": "2.6 Å into the amorphous SiO₂ from interface 2", "bonds_angstrom": {"O180": 1.581, "O221": 1.601, "O173": 1.624, "O152": 1.66}, "iao_charge": 1.8, "Si 2p shift, eV": {"HSE06": 3.72, "r²SCAN": 3.79, "PBEsol": 3.4}, "parts_of_PBEsol's_shift_eV": {"initial_state": 1.46, "final_state": 1.94}}, {"atom": "Si131", "place": "2.3 Å into the amorphous SiO₂ from interface 2", "bonds_angstrom": {"O253": 1.607, "O241": 1.613, "O165": 1.617, "O249": 1.639}, "iao_charge": 1.78, "Si 2p shift, eV": {"HSE06": 4.0, "r²SCAN": 4.07, "PBEsol": 3.66}, "parts_of_PBEsol's_shift_eV": {"initial_state": 1.64, "final_state": 2.02}}, {"atom": "Si270", "place": "2.0 Å into the amorphous SiO₂ from interface 2", "bonds_angstrom": {"O136": 1.594, "O253": 1.598, "O119": 1.603, "O199": 1.641}, "iao_charge": 1.84, "Si 2p shift, eV": {"HSE06": 4.32, "r²SCAN": 4.4, "PBEsol": 3.99}, "parts_of_PBEsol's_shift_eV": {"initial_state": 1.88, "final_state": 2.11}}, {"atom": "Si182", "place": "2.1 Å into the amorphous SiO₂ from interface 3", "bonds_angstrom": {"O266": 1.6, "O187": 1.601, "O254": 1.609, "O124": 1.639}, "iao_charge": 1.82, "Si 2p shift, eV": {"HSE06": 3.14, "r²SCAN": 3.26, "PBEsol": 2.92}, "parts_of_PBEsol's_shift_eV": {"initial_state": 0.82, "final_state": 2.1}}, {"atom": "Si155", "place": "2.2 Å into the amorphous SiO₂ from interface 4", "bonds_angstrom": {"O215": 1.601, "O111": 1.608, "O181": 1.623, "O151": 1.629}, "iao_charge": 1.83, "Si 2p shift, eV": {"HSE06": 3.66, "r²SCAN": 3.77, "PBEsol": 3.4}, "parts_of_PBEsol's_shift_eV": {"initial_state": 1.43, "final_state": 1.97}}, {"atom": "Si276", "place": "1.7 Å into the amorphous SiO₂ from interface 4", "bonds_angstrom": {"O112": 1.6, "O260": 1.611, "O117": 1.617, "O123": 1.631}, "iao_charge": 1.83, "Si 2p shift, eV": {"HSE06": 3.44, "r²SCAN": 3.56, "PBEsol": 3.2}, "parts_of_PBEsol's_shift_eV": {"initial_state": 1.29, "final_state": 1.91}}, {"atom": "Si5", "place": "0.5 Å into the Si from interface 4", "bonds_angstrom": {"O115": 1.673, "Si14": 2.364, "Si13": 2.417, "Si6": 2.424}, "iao_charge": 0.58, "Si 2p shift, eV": {"HSE06": 1.07, "r²SCAN": 1.08, "PBEsol": 0.97}, "parts_of_PBEsol's_shift_eV": {"initial_state": 0.73, "final_state": 0.24}}, {"atom": "Si7", "place": "0.5 Å into the Si from interface 4", "bonds_angstrom": {"O117": 1.627, "O109": 1.637, "Si15": 2.336, "Si16": 2.372}, "iao_charge": 1.1, "Si 2p shift, eV": {"HSE06": 1.71, "r²SCAN": 1.76, "PBEsol": 1.57}, "parts_of_PBEsol's_shift_eV": {"initial_state": 0.88, "final_state": 0.69}}, {"atom": "Si4", "place": "0.5 Å into the Si from interface 4", "bonds_angstrom": {"H114": 1.486, "O108": 1.642, "Si10": 2.328, "Si15": 2.335}, "iao_charge": 0.69, "Si 2p shift, eV": {"HSE06": 0.93, "r²SCAN": 1.0, "PBEsol": 0.85}, "parts_of_PBEsol's_shift_eV": {"initial_state": 0.25, "final_state": 0.6}}, {"atom": "Si16", "place": "1.7 Å into the Si from interface 4", "bonds_angstrom": {"Si21": 2.347, "Si6": 2.351, "Si7": 2.372, "Si24": 2.382}, "iao_charge": -0.11, "Si 2p shift, eV": {"HSE06": -0.15, "r²SCAN": -0.15, "PBEsol": -0.13}, "parts_of_PBEsol's_shift_eV": {"initial_state": -0.21, "final_state": 0.08}}, {"atom": "Si46", "place": "7.2 Å into the Si from interface 4", "bonds_angstrom": {"Si37": 2.348, "Si54": 2.357, "Si55": 2.359, "Si40": 2.361}, "iao_charge": 0.0, "Si 2p shift, eV": {"HSE06": -0.01, "r²SCAN": -0.01, "PBEsol": -0.01}, "parts_of_PBEsol's_shift_eV": {"initial_state": -0.01, "final_state": 0.0}}], "agreement_of_the_functionals_on_those_shifts": {"margin": 0.1, "all methods": {"on_each_atom's_sign": {"agree": 10, "disagree": 0, "too_close_to_tell": 2}, "on_each_pair's_order": {"agree": 63, "disagree": 0, "too_close_to_tell": 3}}, "r²SCAN against HSE06": {"on_each_atom's_sign": {"agree": 10, "disagree": 0, "too_close_to_tell": 2}, "on_each_pair's_order": {"agree": 63, "disagree": 0, "too_close_to_tell": 3}, "mean_difference": 0.0592, "mean_absolute_difference_as_percent_of_the_mean_size": 2.7, "mean_absolute_difference_in_changes_between_atoms_as_percent_of_their_mean_size": 2.6}, "PBEsol against HSE06": {"on_each_atom's_sign": {"agree": 10, "disagree": 0, "too_close_to_tell": 2}, "on_each_pair's_order": {"agree": 64, "disagree": 0, "too_close_to_tell": 2}, "mean_difference": -0.171, "mean_absolute_difference_as_percent_of_the_mean_size": 8.0, "mean_absolute_difference_in_changes_between_atoms_as_percent_of_their_mean_size": 7.7}}, "PBEsol's initial-state shifts of all the Si atoms, with no hole": [{"layer": "Si", "bonded_to": "two Si, one H and one O", "atoms": 2, "mean_eV": 0.34, "range_eV": [0.25, 0.43]}, {"layer": "Si", "bonded_to": "three Si and one H", "atoms": 2, "mean_eV": -0.17, "range_eV": [-0.17, -0.17]}, {"layer": "Si", "bonded_to": "two O and two Si", "atoms": 10, "mean_eV": 0.94, "range_eV": [0.68, 1.28]}, {"layer": "Si", "bonded_to": "three Si and one O", "atoms": 2, "mean_eV": 0.78, "range_eV": [0.73, 0.83]}, {"layer": "Si", "bonded_to": "four Si", "atoms": 80, "mean_eV": -0.05, "range_eV": [-0.47, 0.18]}, {"layer": "amorphous SiO₂ between interfaces 1 and 2", "bonded_to": "four O", "atoms": 13, "mean_eV": 1.65, "range_eV": [1.26, 2.09]}, {"layer": "amorphous SiO₂ between interfaces 3 and 4", "bonded_to": "four O", "atoms": 13, "mean_eV": 1.16, "range_eV": [0.69, 1.62]}], "median minutes for one hole on 32 CPUs, with each functional starting from the last one's orbitals": {"PBEsol": 8.8, "r²SCAN": 8.7, "HSE06": 56.0}, "run_times": ["single points of the ground state in VASP, in PBEsol, then r²SCAN, then HSE06 (289 atoms): 5,126 s on 32 vCPUs (AMD EPYC).", "single points with a core hole in VASP, in PBEsol, then r²SCAN, then HSE06, 12 runs (289 atoms): 3,284 to 7,195 s each on 32 vCPUs (AMD EPYC, Intel Xeon)."]}